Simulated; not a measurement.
{"formula": "MnGa4", "space_group": "Im-3m", "property": "dilute substitutional solute", "of": {"solute": "Sn"}, "method": {"name": "r²SCAN supercell, relaxed in a fixed cell and corrected for its strain", "program": "dft", "known_error": "In pure non-magnetic metals, plain r²SCAN missed 22 measured heats of solution by 0.13 eV on average and up to 0.5, 32 changes of volume by 0.6 Å³ and up to 3.8, with transition metals' the worst, and 18 bindings with a vacancy by 0.07 eV and up to 0.2, and all three heats at saturation were 0.3 to 0.7 eV too high; no compound was checked; no magnet was checked in this functional."}, "notes": ["One atom of Sn took the place of one of Ga or Mn in an antiferromagnetic supercell of 60 atoms that repeats every 9.6 Å, and the atoms were relaxed in the fixed cell. Each of two unlike sites was calculated.", "The remaining notes are on the crystal's structure and ground state.", "r²SCAN can give a metal moments that are too large, or that the real one lacks, and can choose the wrong order."], "caution": "Some of these results are doubtful; see the notes after them.", "values": {"replaces": "Ga", "heat_of_solution_from_its_element_eV": 0.59, "chemical_potential_of_the_replaced_atom_for_that_heat_from_its_element_eV": -0.08, "heat_of_solution_at_saturation_eV": 0.59, "change_of_volume_Å3_per_solute_atom": 8.7}, "structure": {"cell": {"a": 5.569}, "sites": [["Mn", "2a", 0, 0, 0], ["Ga", "8c", 0.25, 0.25, 0.25]], "relaxed_in": "r²SCAN", "starting_structure": "a calculated one from the Materials Project"}, "ground_state": {"method": "r²SCAN", "program": "dft", "energy_above_hull_meV_per_atom": 0, "magnetic_order": "antiferromagnetic"}, "notes_on_the_results": {"notes": ["Its heat of solution on Ga is 0.59 eV, counted from grey Sn (space group Fd-3m). That is for the growth of the host that favours the solute most, with a chemical potential, counted from the element at 0 K, of −0.08 eV for Ga, in equilibrium with solid MnGa from the Materials Project. The heat would be 2.50 eV on Mn, in the growth that favours each. So those differences needn't be site preferences. The Sn prefers the site of Ga to that of Mn by 2.22 eV where the host is grown poorest in Ga, and the site of Ga to that of Mn by 1.83 eV where it is poorest in Mn. None of the compounds of Sn that were calculated would form first in that growth, so the heat at saturation is the same. The higher the heat at saturation, the less dissolves. r²SCAN puts grey tin about 0.1 eV too low beside the metal, which raises a heat that is counted from it.", "With the Sn on Ga, relaxing moves the nearest atoms: 2 Mn by 0.07 Å outwards; 6 Ga by 0.10 Å outwards. The Sn stays on the site, and as nearest neighbours has 2 Mn at 2.48 Å and 6 Ga at 2.88 Å. By the cell's stress and the host's bulk modulus, each atom of Sn would swell the crystal by 8.7 Å³, or 50% of a mean atom's volume. For the fixed cell's strain, 0.01 eV has been taken off its energy there. The Sn has next to no moment.", "On Mn the Sn would change the volume by +15.6 Å³, ends 2.06 Å off the site, and has 5 Ga at 2.66 to 2.93 Å and 1 Mn at 2.75 Å.", "No site between the atoms was calculated. Each cell was relaxed again after the Sn had been pushed 0.3 Å off its place, so that no symmetry could hold it. That lowered the cell's energy by 2.34 eV for the lone Sn on Mn, and the results above are for that form. A lower form may still have been missed. Zero-point motion and the entropy of vibrations are left out."]}, "run_times": {"this_property": ["Choice of a supercell: 3 s on 16 vCPUs (AMD EPYC).", "r²SCAN single point (10 atoms, 864 k-points, spin-polarised): 11 min on 4 vCPUs (Intel Xeon Platinum 8124M).", "r²SCAN single point, 5 runs (spin-polarised): from 84 s (10 atoms, 864 k-points) to 13 min (60 atoms, 144 k-points) on 16 vCPUs (AMD EPYC), summing to 34 min.", "r²SCAN relaxation in a fixed cell, 7 runs (60 atoms, 18 k-points, spin-polarised): from 70 s (4 steps) to 7.6 min (17 steps) on 16 vCPUs (AMD EPYC), summing to 22 min.", "Together these used 16 vCPU-hours.", "Its runs, timed or not, include those on the perfect crystal, but not any shared ones behind its elements' energies and its competing phases."]}}